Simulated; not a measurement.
{"formula": "ThGe", "space_group": "Fm-3m", "property": "band gap", "method": {"name": "HSE06, without phonons or spin–orbit coupling, but for the values that name the coupling", "program": "dft", "known_error": "In our tests HSE06 closed several narrow gaps, of up to 0.3 eV, and an optical one of 0.75 eV. A zero can also be false where the real crystal has a lower symmetry."}, "values": {"band_gap_eV": 0.0, "band_gap_with_spin_orbit_eV": 0.0}, "structure": {"cell": {"a": 6.093}, "sites": [["Th", "4a", 0, 0, 0], ["Ge", "4b", 0.5, 0.5, 0.5]], "relaxed_in": "r²SCAN", "starting_structure": "a measured one from the Crystallography Open Database"}, "ground_state": {"method": "r²SCAN", "program": "dft", "energy_above_hull_meV_per_atom": 0, "band_gap_eV": 0.0, "band_gap_with_spin_orbit_eV": 0.0, "magnetic_order": "none"}, "notes_on_the_results": {"notes": ["The valence and conduction bands overlap, by at least 0.53 eV.", "When HSE06 is made self-consistent with spin–orbit coupling, any gap is still under 0.05 eV.", "The remaining notes are on the crystal's structure and ground state.", "Spin–orbit coupling takes the ground state's density of states at the Fermi level from 0.24 to 0.18 per eV per atom."]}, "run_times": {"this_property": ["HSE06 single point with band energies (2 atoms, 7×7×7 k-mesh, bands at 5 k-points): 34 s on 16 vCPUs (AMD EPYC).", "HSE06+SOC single point with band energies (2 atoms, 7×7×7 k-mesh, bands at 2 k-points): 83 s on 16 vCPUs (Intel Xeon).", "Together these used 31 vCPU-minutes."]}}